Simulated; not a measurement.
{"film": "amorphous Ga₂O₃", "defect": "one added H", "method": "Plane-wave PAW DFT in VASP 6.6.1, with the potentials In_d, Ga_d_GW, Zn, O and H, at 450 eV, in a periodic amorphous cell of about 72 metal atoms, made self-consistent at the one k-point (¼, ¼, ¼). Each run begins with a rough one in PBEsol, which in a charged cell gives a BRMIX warning, as it starts from neutral atoms. Every run is a single point at a structure that r²SCAN relaxed in our DFT code, in a cell that a learned potential had quenched. A defect's structure is a minimum from a search about one site. It needn't be the lowest there, nor its charge the stable one. The cell has one defect for about 100 O, and a uniform background cancels any charge. Its O are matched to the perfect film's by the least movement, which also names any vacant site, and a distance from the defect is from the nearest of that site and its H. r²SCAN and LAK are meta-GGAs, and HSE06 is a screened hybrid. A quadrupole coupling, as NMR sees it, is C_Q = eQV_zz/h, where V_zz is the largest principal value in size of the electric field gradient at the nucleus, with the atoms at rest and no spin. η is that tensor's asymmetry, from 0 to 1, and near 1 the sign of C_Q means little. Q is 2.85783 for ²H, −25.58 for ¹⁷O, 772 for ¹¹⁵In, 107 for ⁷¹Ga and 122 for ⁶⁷Zn, in mb (Pyykkö, Mol. Phys. 116, 1328, 2018), the last good to 8%. The cores are frozen, so their polarisation is left out. The atoms described are any H, any hydroxyl's O, the nearest metal to any H on metal and, where electrons are trapped, the nearby metal or pair of metals whose spheres gain most s electrons in r²SCAN. Beside an H, those must also match the metals that hold the electrons in our DFT code. If that leaves no O or no metal, the most changed one is added, which is that within 4 Å whose 1s level the defect moves most, up or down. In, Ga and Zn count as bonded to O within 2.65, 2.35 and 2.5 Å, and to H within 2.45, 2.2 and 2.25, and H to O within 1.3.", "film's_making": "The film is modelled by 8 cubic, periodic and stoichiometric cells of 180 atoms, with no surface and no hydrogen of their own. A learned potential cooled each from a melt, at 10 K/ps from 1,900 to 700 K, at no pressure. r²SCAN relaxed the cells to zero pressure, though a cube keeps a shear stress of about 1 GPa, and aged them: it put a vacancy (neutral, and +2) or a proton at each O, or a hydride beside each metal atom, relaxed, undid that and relaxed again, and kept any form that was over 0.04 eV lower with no O–O or metal–metal bond. A wider search can still find lower ones. A sputtered or ALD film isn't made so, and its structure may differ.", "known_errors": "Against PySCF's r²SCAN with all electrons in 11 small molecules, the gradients at In, Ga and Zn were on average 10 to 12% too small with the usual potentials, and 2 to 4% with semicore ones, which free the next s and p shells. With either they were about 4% too small at O, and 3% too large at H. In four cells of amorphous InGaZnO₄, semicore potentials raised In's by 10%, Ga's by 9% and Zn's by 4%. No value here is corrected for that. In five defects' cells with the usual potentials, a cutoff of 600 eV or four k-points moved an element's in r²SCAN by under 1% on average. No larger cell was tried, and no second code has repeated a film.", "lab_check": "Against seven measured couplings of Zn, Ga and O in crystalline oxides and hydroxides, r²SCAN's median miss was 20%, which misses our bar of 15%, LAK's 20% and HSE06's 18%. r²SCAN's were 20 to 26% too small at three Ga, 43% at the one Zn, and up to 17% too large at three O. With semicore potentials, which we tried afterwards, its median miss was 18%. We found none at In or H, or in a film.", "series": "Quadrupole couplings: added H atoms in amorphous Ga₂O₃", "cell": {"name": "cell 7, site 166", "atoms_with_no_defect": "Ga72 O108", "side_Å": 12.8, "film's_density_g/cm³": 5.26}, "charge": "+1", "hydrogen_is": "a hydroxyl", "atoms_within_4_Å_of_the_defect_or_described_below,_by_their_numbers_in_this_cell,_xyz_in_Å": "H 180: 0.00 0.00 0.00; O 97: 0.32 -0.68 0.62; O 151: -0.54 1.42 -1.16; Ga 53: 1.95 -1.39 -0.01; O 165: -0.71 1.53 1.75; Ga 64: -0.03 2.45 0.29; Ga 20: -0.21 -0.24 2.45; O 166: 1.73 1.88 0.41; Ga 10: -2.14 0.59 -1.40; O 143: 1.23 -1.65 -1.75; O 138: -2.02 -1.28 -1.33; Ga 27: -1.65 -2.45 0.09; O 176: -2.01 -1.47 1.76; Ga 42: 2.65 1.44 -1.17; O 102: 3.31 -0.23 -0.49; O 154: 1.50 0.40 3.03; Ga 16: 1.03 -0.40 -3.34; Ga 7: 2.38 1.69 2.10; O 115: -0.37 -3.44 1.00; O 170: 2.22 -2.52 1.40; O 106: -3.53 1.03 -0.28; O 136: 1.50 3.04 -1.85; O 88: 2.48 0.69 -2.92; O 174: -0.64 -1.22 -3.72", "nuclei": [{"nucleus": "²H of atom 180", "is": "a hydroxyl's H", "neighbours_(and_how_many_O_each_metal_has)": "nearest O at 0.978 and 1.91 Å; its O has Ga at 1.88 Å (4 O), Ga at 1.96 Å (6 O)", "C_Q_MHz": {"r²SCAN": 0.247, "LAK": 0.246, "HSE06": 0.249}, "η": {"r²SCAN": 0.07, "LAK": 0.07, "HSE06": 0.07}}, {"nucleus": "¹⁷O of atom 97", "is": "a hydroxyl's O", "neighbours_(and_how_many_O_each_metal_has)": "Ga at 1.88 Å (4 O), Ga at 1.96 Å (6 O); H at 0.978 Å", "from_the_defect_Å": 0.98, "in_the_perfect_film": "Ga at 1.83 Å (4 O), Ga at 1.89 Å (6 O), Ga at 2.07 Å (5 O)", "moved_from_there_Å": 0.3, "in_the_perfect_film_in_r²SCAN": {"C_Q_MHz": 5.34, "η": 0.28}, "C_Q_MHz": {"r²SCAN": 6.33, "LAK": 6.27, "HSE06": 6.42}, "η": {"r²SCAN": 0.81, "LAK": 0.91, "HSE06": 0.78}}, {"nucleus": "⁷¹Ga of atom 20", "is": "the most changed metal within 4 Å", "neighbours": "O at 1.91, 1.91, 1.95, 1.96, 1.98 and 2.29 Å; nearest metal Ga at 2.88 Å", "from_the_defect_Å": 2.48, "in_the_perfect_film": "O at 1.89, 1.92, 1.94, 2.00, 2.01 and 2.25 Å; nearest metal Ga at 2.90 Å", "moved_from_there_Å": 0.1, "in_the_perfect_film_in_r²SCAN": {"C_Q_MHz": -17.2, "η": 0.38}, "C_Q_MHz": {"r²SCAN": 11.4, "LAK": 11.6, "HSE06": 11.8}, "η": {"r²SCAN": 0.69, "LAK": 0.68, "HSE06": 0.68}}], "other_atoms_within_4_Å": {"columns": "the atom (and its neighbours), its distance from the defect in Å, C_Q in MHz in the perfect film in r²SCAN, the same here in r²SCAN, LAK and HSE06, and η here in r²SCAN", "rows": ["O 151 (Ga2, was Ga3) 1.91 5.11 -3.75 -3.52 -3.93 0.83", "Ga 53 (4 O) 2.39 27.7 22.8 23.0 23.7 0.78", "O 165 (Ga3) 2.43 -4.12 4.32 3.98 4.57 0.85", "Ga 64 (4 O) 2.46 6.9 -7.5 -7.6 -7.8 0.34", "O 166 (Ga3) 2.59 5.46 5.67 5.29 5.87 0.30", "Ga 10 (4 O) 2.63 -14.7 -12.2 -12.2 -12.7 0.57", "O 143 (Ga3) 2.70 6.61 6.56 6.22 6.71 0.14", "O 138 (Ga3) 2.73 6.30 6.36 6.04 6.53 0.58", "Ga 27 (4 O, was 5 O) 2.95 -17.0 -18.4 -18.7 -19.2 0.85", "O 176 (Ga4) 3.04 -4.18 -3.68 -3.53 -3.81 0.65", "Ga 42 (5 O) 3.24 16.3 15.8 15.9 16.1 0.42", "O 102 (Ga3) 3.35 6.39 6.25 5.94 6.40 0.17", "O 154 (Ga3) 3.41 5.27 5.35 4.91 5.61 0.37", "Ga 16 (5 O) 3.51 -19.9 -22.1 -22.4 -22.9 0.41", "Ga 7 (4 O) 3.60 -9.1 -7.8 -7.8 -8.1 0.43", "O 115 (Ga3) 3.60 6.02 6.15 5.85 6.31 0.21", "O 170 (Ga3) 3.64 5.45 5.42 5.15 5.52 0.48", "O 106 (Ga3) 3.69 5.98 5.88 5.58 6.02 0.08", "O 136 (Ga3) 3.86 5.11 4.96 4.73 -5.09 0.98", "O 88 (Ga3) 3.89 7.03 7.12 6.81 7.25 0.18", "O 174 (Ga4) 3.97 2.15 2.21 2.09 2.31 0.40"]}, "run_times": ["r²SCAN ground state, with core levels and field gradients, in VASP, 2 runs (180 to 181 atoms): 590 to 1,113 s each on 16 vCPUs (AMD EPYC).", "LAK ground state, with core levels and field gradients, in VASP (181 atoms): 726 s on 16 vCPUs (AMD EPYC).", "HSE06 ground state, with core levels and field gradients, in VASP (181 atoms): 2,739 s on 16 vCPUs (Intel Xeon)."]}